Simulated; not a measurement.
{"formula": "C18H12B2O4", "space_group": "P2_12_12", "property": "relaxed structure and formation energy", "method": {"name": "r²SCAN+rVV10", "program": "dft", "known_error": "On molecular and organic crystals with hydrogen in our tests, none with a Hubbard U, it put 14 formation energies 0.1 eV per atom below their measured enthalpies, and made volumes 5% too small, on average. Its competing phases and elements may have used any of our builds. Put on one zero, their energies agreed within 0.13 meV per atom in nine of ten, but about one magnetic run in fifty ended in another state."}, "notes": ["A learned potential took the relaxation's first steps, and DFT finished it. No distortion of lower symmetry was looked for, except any that an order of spins or orbitals brings, so the crystal may be unstable against one.", "The hull is built from a list of measured and predicted phases of these elements, in the same method. Most of those were relaxed by a learned potential and then loosely by DFT, which in a few left the potential's cell as it was.", "The formation energy leaves out zero-point energy, which matters with so much hydrogen.", "The cohesive energy is relative to free atoms, and not to free molecules.", "An organic compound can lie far above the hull and still keep, since its bonds change only over high barriers.", "The groups are judged by their atoms' distances, and leave out bonds to metals.", "A label such as C1 counts that element's sites, in the structure's order.", "The formation energy is relative to graphite, H₂ molecules, α-rhombohedral B and O₂ molecules.", "Our list of phases has no other structure of this formula, so none was compared.", "In a crystal of molecules, the gap in r²SCAN+rVV10 was typically 35 to 45% narrower than by G₀W₀ in our tests."], "values": {"formation_energy_eV_per_atom": -0.29, "energy_above_hull_meV_per_atom": 252, "cohesive_energy_eV_per_atom": 5.59, "band_gap_eV": 3.08, "gap_is_direct": false, "least_direct_gap_eV": 3.48, "density_g_per_cm3": 1.5, "volume_Å3_per_atom": 9.65, "magnetic_order": "none", "covalent_groups_of_non_metals_per_formula_unit": {"C18H12B2O4": 1}, "dimensions_of_bonding": 0, "is_polar": false, "nearest_neighbours_Å": {"C–H": 1.08, "C–O": 1.37, "C–C": 1.38, "B–O": 1.39}, "neighbours": {"C1, C2, C3, C4, C5, C7 and C10": "1 H at 1.08 to 1.09 Å and 2 C at 1.38 to 1.40 Å (C–C–C 116 to 122°)", "C6 and C9": "1 O at 1.37 Å and 2 C at 1.38 to 1.39 Å", "C8": "2 C at 1.40 Å and 1 B at 1.54 Å", "H1, H2, H3, H4, H5, H6 and H7": "1 C at 1.08 to 1.09 Å", "B": "2 O at 1.39 and 1.40 Å (111° apart) and 1 C at 1.54 Å", "O1 and O2": "1 C at 1.37 Å and 1 B at 1.39 to 1.40 Å (C–O–B 105°)"}, "lowest_mixture_of_other_formulas": [{"formula": "C", "share_of_atoms": 0.431}, {"formula": "CH4", "space_group": "I-43m", "share_of_atoms": 0.347, "formation_energy_eV_per_atom": -0.258, "structure_is_from": "the Materials Project"}, {"formula": "HBO2", "space_group": "P2_1/c", "share_of_atoms": 0.222, "formation_energy_eV_per_atom": -2.038, "structure_is_from": "the Materials Project"}], "energy_above_that_mixture_meV_per_atom": 252}, "structure": {"cell": {"a": 4.698, "b": 21.446, "c": 6.894}, "sites": [["C", "2a", 0, 0, 0.0509], ["C", "2a", 0, 0, 0.6486], ["C", "4c", 0.0798, 0.7876, 0.2723], ["C", "4c", -0.0022, 0.1861, 0.4492], ["C", "4c", 0.0502, 0.1945, 0.0988], ["C", "4c", 0.1599, 0.6239, 0.71], ["C", "4c", 0.1822, 0.9607, 0.749], ["C", "4c", 0.1875, 0.9604, 0.9523], ["C", "4c", 0.2383, 0.65, 0.887], ["C", "4c", 0.2123, 0.1412, 0.462], ["H", "2a", 0, 0, 0.2082], ["H", "2a", 0, 0, 0.4916], ["H", "4c", 0.1143, 0.7994, 0.5792], ["H", "4c", -0.0144, 0.2141, 0.961], ["H", "4c", 0.246, 0.7528, 0.2696], ["H", "4c", 0.2271, 0.621, 0.4002], ["H", "4c", 0.1771, 0.4301, 0.3316], ["B", "4c", 0.0999, 0.4186, 0.9395], ["O", "4c", 0.0775, 0.6242, 0.0322], ["O", "4c", 0.0511, 0.4193, 0.7404]], "relaxed_in": "r²SCAN+rVV10", "before_relaxation": {"source": "a measured one from the Crystallography Open Database", "space_group": "P2_12_12", "cell": {"a": 4.794, "b": 22.542, "c": 6.926}, "sites": [["C", "2a", 0, 0, 0.0566], ["C", "2a", 0, 0, 0.6615], ["C", "4c", 0.0264, 0.7904, 0.2745], ["C", "4c", 0.0429, 0.1843, 0.4489], ["C", "4c", 0.0986, 0.1916, 0.1043], ["C", "4c", 0.1333, 0.6229, 0.7062], ["C", "4c", 0.1723, 0.962, 0.7594], ["C", "4c", 0.1787, 0.9613, 0.9605], ["C", "4c", 0.2028, 0.648, 0.881], ["C", "4c", 0.2438, 0.14, 0.4632], ["H", "2a", 0, 0, 0.1909], ["H", "2a", 0, 0, 0.5272], ["H", "4c", 0.0471, 0.8028, 0.5602], ["H", "4c", 0.0506, 0.2082, 0.986], ["H", "4c", 0.1604, 0.7606, 0.271], ["H", "4c", 0.2081, 0.6231, 0.4191], ["H", "4c", 0.2132, 0.4363, 0.3094], ["B", "4c", 0.1175, 0.42, 0.9321], ["O", "4c", 0.0469, 0.6219, 0.0251], ["O", "4c", 0.0694, 0.4201, 0.7356]]}}, "measured": ["Measured at 297 K: a = 4.794 Å, b = 22.542 Å and c = 6.926 Å (source paper unknown; COD 7060742). The relaxed volume is 7.2% smaller. In the measured cell, the relaxed fractional coordinates put every atom but H within 0.27 Å of its measured place, and every H within 0.45 Å. A measured place of H is often rough, above all where it was found with X-rays, which hardly see H and put it too near the atom that it is bonded to."], "notes_on_the_results": {"notes": ["Its volume ends 7% smaller than in the measured structure from which it began. The calculation leaves out thermal and zero-point expansion.", "The strongest bonds, judged by their lengths, form separate C₁₈H₁₂B₂O₄ groups, and the shortest contact between those is H–H at 1.95 Å. Between atoms other than H it is C–B at 3.23 Å.", "No moments survive from a start with parallel spins.", "The band gap is indirect, from the zone-boundary point k = (0.5, 0, 0) to Γ. The least direct gap lies at Γ. Here k is in the reciprocal axes of the conventional cell."]}, "run_times": {"relaxation_and_ground_state": ["The learned potential PET-MAD, first guess at the structure, which DFT may not use (72 atoms): 30 s on 4 vCPUs (AMD EPYC).", "r²SCAN+rVV10 single point (72 atoms, 18 k-points, spin-polarised): 22 s on 16 vCPUs (Intel Xeon).", "r²SCAN+rVV10 relaxation, 2 runs (72 atoms): 62 s (18 k-points, 12 steps) and 62 s (60 k-points, 2 steps) on 16 vCPUs (Intel Xeon).", "r²SCAN+rVV10 single point with band energies, 3 runs (72 atoms, 16 k-points): from 25 s (bands at 6 k-points) to 39 s (bands at 57 k-points) on 16 vCPUs (Intel Xeon), summing to 94 s.", "Together these used 66 vCPU-minutes."]}}